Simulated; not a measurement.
{"property": "hyperfine couplings of a paramagnetic defect, as ESR and ENDOR would see them", "host": "β-Ga₂O₃", "formula": "Ga2O3", "defect": "Be on a site of Ga next to In on a site of Ga", "symbol": "Be_Ga–In_Ga", "charge": 0, "spin_S": "1/2", "lies_on": "site 1 of Ga's 2 kinds (4 O at a mean 1.84 Å in the crystal) and site 2 of Ga's 2 kinds (6 O at a mean 2.00 Å in the crystal)", "method": "Every coupling is calculated by DFT, and not measured, in the plane-wave PAW program VASP 6.6.1 (a patched build), with the tensors as in Szász, Hornos, Marsman and Gali (Phys. Rev. B 88, 075202). Each is under its method's name: the screened hybrid HSE06; DD-PBE0, an unscreened hybrid with a share of 1/ε∞ = 0.265 of exact exchange (with ε∞ from r²SCAN in our DFT code); the meta-GGA r²SCAN; or the GGA PBEsol. With less exact exchange a trapped carrier tends to spread further. The cell has 170 sites, on r²SCAN's lattice from our DFT code, with the Γ point alone, a cutoff of 405 eV and the PAW files Be_sv, Ga_d_GW, In_d and O. The starting structure and the spin came from an earlier search over sites, shapes and spins, in r²SCAN and HSE06 in our DFT code. HSE06 relaxed it at that spin, aiming at forces under 0.05 eV/Å. Each method was then made self-consistent at that one structure and spin, from HSE06's orbitals. The contact term includes VASP's perturbative term for the core's polarisation at O, which VASP finds with a GGA's potential in every method. It leaves out the frozen core's polarisation at Ga and In. The calculation is scalar-relativistic, with no spin–orbit coupling, and so has no g shift and no orbital term. It has no vibrations either. Nuclear spins, moments and abundances are from EasySpin's table, after Stone (IAEA INDC(NDS)-0658 and 0650).", "lab_check": "For nuclei other than transition-metal guests' own, the method passed its check against 73 measured couplings of 45 centres: HSE06's median error in a coupling's size was 7%, with 65 within 30%. DD-PBE0's was 7%, r²SCAN's 10% and PBEsol's 19%. HSE06's median error in 16 measured quadrupole couplings' sizes was 8%, and 58 of 71 centres had the point group of their source's model. Signs weren't checked, and many of the measured values were read from abstracts or from others' tables. Another 8 measured centres have no finished calculation.", "known_error": "In tests in HSE06 on a few centres, the largest coupling of the atom with the most spin changed by up to 7% in a cell twice as large (5 centres, in SiC, AlN, Si₃N₄ and HfO₂), by up to 3% with a higher cutoff and finer grids (9 centres), and by under 1% when relaxed further (10). In the first two of those tests, weaker couplings changed by up to 11% and 6%. All of those were at the Γ point. For five more centres in smaller cells of InGaZnO₄, In₂O₃ and ZnO, three of them at a mean-value point, the higher cutoff and finer grids changed none by over 4%. In narrower gaps the spin reaches further, and the errors are larger: for Se⁺ in Si, in PBEsol, 512 sites on a mesh changed the nearest Si's coupling by about 20%, and a weaker one by over a factor of two. Each PAW file was tested on a few small radicals or free ions, against all-electron X2C in PySCF in the same functional, with the coupling's operator by our own code. Each isotope below has VASP's error in a for the worst test with s-like spin, and for the worst with pure p or d spin, whose a comes from polarisation alone, where there was such a test. Those errors are percentages of the all-electron HSE06 value, and a positive one lies on the side away from zero. With p or d spin, much of r²SCAN's and PBEsol's difference from HSE06 in a is this error in the core's treatment, so b and the atoms' spins compare the functionals more fairly. The field gradients weren't tested in that way. Quadrupole couplings of B, Zn, Ga, Ge and In may be somewhat off. Searching 61 defects again, with three times the random moves, found a lower state at 7 of their 183 stable charges (4%).", "definitions": "Couplings are for H = S·A·I, with the state's whole spin S, and include the sign of the isotope's magnetic moment. The isotropic part a is the contact term. The axial part b is half of the dipolar principal value of largest size, so an axial tensor has a + 2b along its axis and a − b across it. At g = 2, 28.0 MHz splits a line by 1 mT. Vzz is the electric field gradient's principal value of largest size, and η is |Vxx − Vyy|/|Vzz|. In the methods other than HSE06, b and Vzz are from the principal values whose axes lie nearest to HSE06's. An atom's spin is the net spin, in electrons, of all the space that is nearer to it than to any other atom, so a vacancy's is shared among its neighbours. The parts by angular momentum are those within its PAW sphere, which misses much of a diffuse orbital and can take in some of a neighbour's. Places are in Å from the defect's middle. They and the axes are in the Cartesian frame of the primitive cell below. A small v is a vacancy.", "notes": ["The quadrupole coupling of Be may be somewhat too large, through its PAW file.", "In r²SCAN the a of Be is a little rough. "], "structure_in_HSE06": {"in_words": "One Be lies on a 4-fold site of Ga, with 4 O at 1.61 to 1.84 Å. One In lies on a 6-fold site of Ga, with 6 O at 2.06 to 2.22 Å. Those two atoms are 3.52 Å apart.", "atoms_as_element_x_y_z_spin": ["Be 0.08 0.77 1.58 -0.01", "In -0.08 -0.77 -1.58 0.00", "O 0.95 2.12 1.62 0.05", "O 0.93 -0.61 1.57 0.02", "O -1.24 0.75 2.58 0.00", "O -0.38 0.94 -0.20 0.89", "O 1.95 -0.76 -1.24 0.00", "O -0.47 -2.41 -0.39 0.00", "O -2.08 -0.73 -2.32 0.00", "O 0.06 0.86 -3.03 0.00", "O 0.05 -2.37 -3.08 0.00"]}, "spin_on_all_atoms_by_element": {"HSE06": {"Be": -0.01, "Ga": -0.01, "In": 0.0, "O": 1.02}, "DD-PBE0": {"Be": -0.01, "Ga": -0.01, "In": 0.0, "O": 1.02}, "r²SCAN": {"Be": -0.01, "Ga": -0.01, "In": -0.01, "O": 1.03}, "PBEsol": {"Be": -0.01, "Ga": -0.01, "In": 0.0, "O": 1.02}}, "isotopes": {"¹¹⁵In": {"I": "9/2", "γ/2π_MHz/T": 9.386, "Q_barn": 0.77, "natural_abundance_percent": 95.71, "tests_on_radicals": {"with s-like spin": {"all_electron_a_in_HSE06_MHz": 3007, "VASP's_error_percent": {"HSE06": -3, "r²SCAN": 0, "PBEsol": 1}}, "with pure p spin": {"all_electron_a_in_HSE06_MHz": -489, "VASP's_error_percent": {"HSE06": -3, "r²SCAN": 2, "PBEsol": -2}}, "VASP's_error_in_b_in_HSE06_percent": 0}}, "⁹Be": {"I": "3/2", "γ/2π_MHz/T": -5.983, "Q_barn": 0.0529, "natural_abundance_percent": 100.0, "tests_on_radicals": {"with s-like spin": {"all_electron_a_in_HSE06_MHz": -180, "VASP's_error_percent": {"HSE06": 0, "r²SCAN": -8, "PBEsol": 1}}, "VASP's_error_in_b_in_HSE06_percent": -4}}, "¹⁷O": {"I": "5/2", "γ/2π_MHz/T": -5.774, "Q_barn": -0.0256, "natural_abundance_percent": 0.038, "tests_on_radicals": {"with s-like spin": {"all_electron_a_in_HSE06_MHz": -275, "VASP's_error_percent": {"HSE06": 3, "r²SCAN": 15, "PBEsol": 6}}, "with pure p spin": {"all_electron_a_in_HSE06_MHz": -58.8, "VASP's_error_percent": {"HSE06": 5, "r²SCAN": 69, "PBEsol": 19}}, "VASP's_error_in_b_in_HSE06_percent": 2}}, "⁶⁹Ga": {"I": "3/2", "γ/2π_MHz/T": 10.248, "Q_barn": 0.171, "natural_abundance_percent": 60.108, "tests_on_radicals": {"with s-like spin": {"all_electron_a_in_HSE06_MHz": 1783, "VASP's_error_percent": {"HSE06": -1, "r²SCAN": -3, "PBEsol": 0}}, "with pure p spin": {"all_electron_a_in_HSE06_MHz": -310, "VASP's_error_percent": {"HSE06": 22, "r²SCAN": 31, "PBEsol": 5}}, "VASP's_error_in_b_in_HSE06_percent": -2}}}, "about_the_shells": "No symmetry was imposed on the runs. The approximate point group has those of the crystal's operations that keep the nearby atoms within 0.07 Å (0.2 Å in a flexible network, if its bonds match), and the main spins and their couplings within 15%, in HSE06 or on a mesh if one was run. Spins and tensors are averaged over it, since the supercell and its k-point often have less symmetry than the defect. Where they split like nuclei by more than that, the group found is too low. A shell is the nuclei of one element that lie about as far from the defect's middle and whose principal values match within about 5% of the largest, by symmetry or by chance. Its values are their mean, and its place, neighbours and axis are those of one of them. Only the defect's own atoms, those with the most spin and the most strongly coupled are given, and none that lies nearly as close to the defect's image in the next cell. The values are for one frozen structure, whose spin can be gathered on fewer atoms than ESR finds. A real centre that hops or tunnels between like distortions shows their average, and one on another of the host's sites may differ.", "approximate_point_group": "C1", "shells": [{"nucleus": "¹¹⁵In", "count": 1, "role": "the defect's own", "place_Å": "-0.08 -0.77 -1.58", "from_the_nearest_atom_with_the_most_spin_Å": 2.22, "neighbours": "6 O at 2.06 to 2.22 Å", "spin_on_each_atom": {"HSE06": -0.004, "DD-PBE0": -0.004, "r²SCAN": -0.005, "PBEsol": -0.004}, "spin_in_its_sphere_in_HSE06": {"s": -0.003, "p": -0.005}, "isotropic_a_MHz": {"HSE06": -76.9, "DD-PBE0": -75.1, "r²SCAN": -80.4, "PBEsol": -85.3}, "axial_b_MHz": {"HSE06": -2.99, "DD-PBE0": -3.01, "r²SCAN": -2.93, "PBEsol": -2.23}, "principal_values_in_HSE06_MHz": [-82.9, -74.4, -73.4], "axis_of_b_in_HSE06": "-0.16 0.72 0.67", "quadrupole_coupling_eQVzz/h_MHz": {"HSE06": 195, "DD-PBE0": 197, "r²SCAN": 177, "PBEsol": 161}, "η_in_HSE06": 0.08}, {"nucleus": "⁹Be", "count": 1, "role": "the defect's own", "place_Å": "0.08 0.77 1.58", "from_the_nearest_atom_with_the_most_spin_Å": 1.84, "neighbours": "4 O at 1.61 to 1.84 Å", "spin_on_each_atom": {"HSE06": -0.007, "DD-PBE0": -0.007, "r²SCAN": -0.009, "PBEsol": -0.007}, "spin_in_its_sphere_in_HSE06": {"s": -0.002, "p": -0.005}, "isotropic_a_MHz": {"HSE06": 2.91, "DD-PBE0": 2.87, "r²SCAN": 3.45, "PBEsol": 2.62}, "axial_b_MHz": {"HSE06": -1.19, "DD-PBE0": -1.21, "r²SCAN": -0.99, "PBEsol": -0.71}, "principal_values_in_HSE06_MHz": [4.22, 3.99, 0.53], "axis_of_b_in_HSE06": "0.19 -0.09 0.98", "quadrupole_coupling_eQVzz/h_MHz": {"HSE06": 1.05, "DD-PBE0": 1.05, "r²SCAN": 0.94, "PBEsol": 0.83}, "η_in_HSE06": 0.11}, {"nucleus": "¹⁷O", "count": 1, "role": "the one with the most spin in HSE06", "place_Å": "-0.38 0.94 -0.20", "neighbours": "1 Be at 1.84 Å, 1 Ga at 2.10 Å and 1 In at 2.22 Å", "spin_on_each_atom": {"HSE06": 0.891, "DD-PBE0": 0.9, "r²SCAN": 0.794, "PBEsol": 0.617}, "spin_in_its_sphere_in_HSE06": {"s": 0.013, "p": 0.707}, "isotropic_a_MHz": {"HSE06": -50.5, "DD-PBE0": -51.7, "r²SCAN": -96.0, "PBEsol": -24.3}, "core's_part_of_a_in_HSE06_MHz": 112, "axial_b_MHz": {"HSE06": -130, "DD-PBE0": -132, "r²SCAN": -118, "PBEsol": -89.4}, "principal_values_in_HSE06_MHz": [-311, 80.2, 79.5], "axis_of_b_in_HSE06": "1.00 0.07 0.06", "quadrupole_coupling_eQVzz/h_MHz": {"HSE06": -13.9, "DD-PBE0": -14.1, "r²SCAN": -12.0, "PBEsol": -7.82}, "η_in_HSE06": 0.15}, {"nucleus": "⁶⁹Ga", "count": 1, "place_Å": "-0.08 2.39 -1.69", "from_the_nearest_atom_with_the_most_spin_Å": 2.1, "neighbours": "6 O at 1.91 to 2.10 Å", "spin_on_each_atom": {"HSE06": -0.006, "DD-PBE0": -0.006, "r²SCAN": -0.007, "PBEsol": -0.005}, "spin_in_its_sphere_in_HSE06": {"s": -0.003, "p": -0.005}, "isotropic_a_MHz": {"HSE06": -43.6, "DD-PBE0": -43.2, "r²SCAN": -43.8, "PBEsol": -44.3}, "axial_b_MHz": {"HSE06": -0.53, "DD-PBE0": -0.53, "r²SCAN": -0.88, "PBEsol": -0.75}, "principal_values_in_HSE06_MHz": [-44.7, -43.4, -42.8], "axis_of_b_in_HSE06": "0.16 0.79 -0.60", "quadrupole_coupling_eQVzz/h_MHz": {"HSE06": 18.8, "DD-PBE0": 19.0, "r²SCAN": 16.7, "PBEsol": 14.1}, "η_in_HSE06": 0.26}, {"nucleus": "¹⁷O", "count": 1, "place_Å": "0.95 2.12 1.62", "from_the_nearest_atom_with_the_most_spin_Å": 2.55, "neighbours": "1 Be at 1.61 Å and 2 Ga at 1.83 to 1.94 Å", "spin_on_each_atom": {"HSE06": 0.051, "DD-PBE0": 0.047, "r²SCAN": 0.091, "PBEsol": 0.133}, "spin_in_its_sphere_in_HSE06": {"s": 0.001, "p": 0.046}, "isotropic_a_MHz": {"HSE06": -7.79, "DD-PBE0": -7.9, "r²SCAN": -13.2, "PBEsol": -7.71}, "core's_part_of_a_in_HSE06_MHz": 7.55, "axial_b_MHz": {"HSE06": -9.18, "DD-PBE0": -8.56, "r²SCAN": -15.3, "PBEsol": -20.8}, "principal_values_in_HSE06_MHz": [-26.1, 1.46, 1.32], "axis_of_b_in_HSE06": "0.15 0.39 0.91", "quadrupole_coupling_eQVzz/h_MHz": {"HSE06": 5.25, "DD-PBE0": 5.3, "r²SCAN": 4.43, "PBEsol": 3.75}, "η_in_HSE06": 0.44}, {"nucleus": "¹⁷O", "count": 1, "place_Å": "1.80 2.25 -1.28", "from_the_nearest_atom_with_the_most_spin_Å": 2.77, "neighbours": "3 Ga at 1.85 to 1.94 Å", "spin_on_each_atom": {"HSE06": 0.019, "DD-PBE0": 0.019, "r²SCAN": 0.022, "PBEsol": 0.022}, "spin_in_its_sphere_in_HSE06": {"s": 0.001, "p": 0.018}, "isotropic_a_MHz": {"HSE06": -3.54, "DD-PBE0": -3.77, "r²SCAN": -3.08, "PBEsol": -0.73}, "core's_part_of_a_in_HSE06_MHz": 2.93, "axial_b_MHz": {"HSE06": -3.93, "DD-PBE0": -3.85, "r²SCAN": -4.33, "PBEsol": -3.86}, "principal_values_in_HSE06_MHz": [-11.4, 0.44, 0.33], "axis_of_b_in_HSE06": "0.73 0.46 -0.51", "quadrupole_coupling_eQVzz/h_MHz": {"HSE06": 6.91, "DD-PBE0": 6.9, "r²SCAN": 6.71, "PBEsol": 6.72}, "η_in_HSE06": 0.14}, {"nucleus": "¹⁷O", "count": 1, "place_Å": "-2.86 2.27 0.74", "from_the_nearest_atom_with_the_most_spin_Å": 2.96, "neighbours": "3 Ga at 1.83 to 1.95 Å", "spin_on_each_atom": {"HSE06": 0.016, "DD-PBE0": 0.015, "r²SCAN": 0.027, "PBEsol": 0.042}, "spin_in_its_sphere_in_HSE06": {"s": 0.001, "p": 0.015}, "isotropic_a_MHz": {"HSE06": -3.35, "DD-PBE0": -3.38, "r²SCAN": -5.03, "PBEsol": -3.58}, "core's_part_of_a_in_HSE06_MHz": 2.43, "axial_b_MHz": {"HSE06": -3.22, "DD-PBE0": -3.07, "r²SCAN": -4.95, "PBEsol": -6.87}, "principal_values_in_HSE06_MHz": [-9.79, -0.19, -0.06], "axis_of_b_in_HSE06": "0.87 -0.37 -0.33", "quadrupole_coupling_eQVzz/h_MHz": {"HSE06": 5.2, "DD-PBE0": 5.21, "r²SCAN": 4.86, "PBEsol": 4.66}, "η_in_HSE06": 0.4}, {"nucleus": "⁶⁹Ga", "count": 1, "place_Å": "0.03 3.68 1.30", "from_the_nearest_atom_with_the_most_spin_Å": 3.15, "neighbours": "4 O at 1.83 to 1.87 Å", "spin_on_each_atom": {"HSE06": -0.001, "DD-PBE0": -0.001, "r²SCAN": -0.001, "PBEsol": -0.001}, "spin_in_its_sphere_in_HSE06": {"p": -0.001}, "isotropic_a_MHz": {"HSE06": -7.2, "DD-PBE0": -6.77, "r²SCAN": -14.5, "PBEsol": -17.9}, "axial_b_MHz": {"HSE06": 0.5, "DD-PBE0": 0.5, "r²SCAN": 0.49, "PBEsol": 0.43}, "principal_values_in_HSE06_MHz": [-7.8, -7.59, -6.21], "axis_of_b_in_HSE06": "0.21 0.78 0.59", "quadrupole_coupling_eQVzz/h_MHz": {"HSE06": 21.4, "DD-PBE0": 21.5, "r²SCAN": 20.6, "PBEsol": 20.3}, "η_in_HSE06": 0.35}], "agreement_between_methods": {"about": "Each is against HSE06. The overlap is 1 − Σ|s − s′|/Σ(|s| + |s′|) over all atoms, and is 1 where their spins are the same. The counts and the mean are over the shells above that have a principal value of 5 MHz or more in HSE06, and the mean is of the changes' sizes, in the principal value whose axis lies nearest to that of HSE06's largest. DD-PBE0 has nearly HSE06's share of exact exchange in this host, so their agreement is little test.", "DD-PBE0": {"overlap_of_the_atoms'_spins": 0.99, "shells_with_the_same_sign_of_a": "7 of 7", "same_strongest_shell": true, "mean_change_in_the_largest_principal_value_percent": 3}, "r²SCAN": {"overlap_of_the_atoms'_spins": 0.9, "shells_with_the_same_sign_of_a": "7 of 7", "same_strongest_shell": true, "mean_change_in_the_largest_principal_value_percent": 33}, "PBEsol": {"overlap_of_the_atoms'_spins": 0.73, "shells_with_the_same_sign_of_a": "7 of 7", "same_strongest_shell": true, "mean_change_in_the_largest_principal_value_percent": 54}}, "host_crystal": {"space_group": "C2/m", "primitive_cell_Å": ["0.0000 3.0398 0.0000", "-1.3888 0.0000 5.6410", "6.1283 -1.5199 0.0022"], "supercell_matrix": [[-2, -2, -1], [-4, 1, 0], [1, -1, -2]], "nearest_image_Å": 12.6}, "run_times": ["a rough start in PBEsol or PBEsol+U, an HSE06 relaxation, and the couplings in HSE06 and then in the three other methods, in VASP (170 atoms): 20,400 s on 32 vCPUs (AMD EPYC)."]}